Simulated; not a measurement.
{"formula": "NaPt2Ga2", "space_group": "P4/mbm", "property": "plasma frequency and Fermi velocity", "method": {"name": "r²SCAN", "program": "The DFT code and BoltzTraP2 26.3.1", "known_error": "In our tests on 28 metals, its plasma frequencies missed the measured ones by 13% in the median and were mostly too high, most of all in the magnets Fe and FeSn, at 1.7 and 2.6 times the measured."}, "notes": ["BoltzTraP2 interpolated the bands from 140 irreducible k-points. The sums over the Fermi surface are at 300 K, without spin–orbit coupling. The plasma frequency is Drude's, unscreened. All electrons are taken to have one mean free path λ, which isn't calculated. Correlations that make electrons heavier are left out."], "structure": {"cell": {"a": 7.634, "c": 2.768}, "sites": [["Na", "2a", 0, 0, 0], ["Pt", "4h", 0.1658, 0.6658, 0.5], ["Ga", "4g", 0.3684, 0.8684, 0]], "relaxed_in": "r²SCAN", "starting_structure": "a calculated one from the Alexandria database"}, "values": {"plasma_frequency_eV": 5.41, "rms_fermi_velocity_1e5_m_per_s": 8.49, "resistivity_times_mean_free_path_1e-16_ohm_m2": 15.0, "lowest_plasma_frequency_eV": 5.39, "highest_plasma_frequency_eV": 5.46, "resistivity_times_mean_free_path_along_best_axis_1e-16_ohm_m2": 14.3, "resistivity_times_mean_free_path_along_worst_axis_1e-16_ohm_m2": 15.5}, "ground_state": {"method": "r²SCAN", "program": "dft", "energy_above_hull_meV_per_atom": 0, "magnetic_order": "none"}, "notes_on_the_results": {"notes": ["The plasma frequency is 5.39 eV in the ab plane and 5.46 along c, with a root mean square of 5.41. On their own k-mesh, these sums have 0.25 states per eV and atom at the Fermi level.", "The resistivity times λ is 15.5 × 10⁻¹⁶ Ω m² in the ab plane and 14.3 along c, with a harmonic mean of 15.0."]}, "run_times": {"this_property": ["r²SCAN single point with band energies (10 atoms, 288 k-points, bands at 60 k-points): 7 s on 4 vCPUs (AMD EPYC).", "r²SCAN single point with band energies, 2 runs (10 atoms, 288 k-points): 8 s (bands at 140 k-points) and 32 s (bands at 320 k-points) on 16 vCPUs (Intel Xeon).", "BoltzTraP2, band interpolation and Boltzmann transport, 2 runs (10 atoms, 6 bands): 10 s (60 irreducible k-points) and 12 s (140 irreducible k-points) on 4 vCPUs (AMD EPYC).", "Together these used 13 vCPU-minutes."]}}